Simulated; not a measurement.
{"formula": "LaEuBr4", "space_group": "C2/c", "property": "relaxed structure and formation energy", "method": {"name": "r²SCAN+rVV10", "program": "dft"}, "notes": ["A learned potential took the relaxation's first steps, and DFT finished it. No distortion of lower symmetry was looked for, except any that an order of spins or orbitals brings, so the crystal may be unstable against one.", "The hull is built from a list of measured and predicted phases of these elements, in the same method. Most of those were relaxed by a learned potential and then loosely by DFT, which in a few left the potential's cell as it was.", "A label such as Br1 counts that element's sites, in the structure's order.", "Our list of phases has no other structure of this formula, so none was compared.", "r²SCAN can make the volume of a compound of divalent Eu 5% too small."], "caution": "Some of these results are doubtful; see the notes after them.", "structure": {"cell": {"a": 9.538, "b": 13.568, "c": 7.06, "beta": 125.39}, "sites": [["La", "4e", 0, 0.0033, 0.25], ["Eu", "4e", 0, 0.6348, 0.25], ["Br", "8f", 0.1229, 0.1805, 0.0853], ["Br", "8f", 0.19, 0.4387, 0.2561]], "relaxed_in": "r²SCAN+rVV10", "before_relaxation": {"source": "a guess, made by putting other elements into another crystal's structure, and relaxing or resizing it with learned potentials", "space_group": "C2/c", "cell": {"a": 9.641, "b": 13.763, "c": 7.107, "beta": 125.14}, "sites": [["La", "4e", 0, 0.0035, 0.25], ["Eu", "4e", 0, 0.6341, 0.25], ["Br", "8f", 0.1241, 0.1775, 0.0832], ["Br", "8f", 0.1928, 0.4387, 0.2582]]}}, "values": {"formation_energy_eV_per_atom": -2.208, "energy_above_hull_meV_per_atom": 0, "cohesive_energy_eV_per_atom": 4.3, "band_gap_eV": 0.0, "states_at_fermi_level_per_eV_per_atom": 0.13, "unenhanced_sommerfeld_coefficient_mJ_per_K2_per_mol_of_atoms": 0.3, "density_g_per_cm3": 5.44, "volume_Å3_per_atom": 31.03, "magnetic_order": "ferromagnetic", "kind_of_order_is_decided_in_this_method": false, "net_moment_μB_per_formula_unit": 7.0, "dimensions_of_bonding": 3, "is_polar": false, "nearest_neighbours_Å": {"Eu–Br": 3.09, "La–Br": 3.09}, "neighbours": {"La": "8 Br at 3.09 to 3.18 Å and 2 La at 3.53 Å [LaBr₈ square antiprism]", "Eu": "8 Br at 3.09 to 3.21 Å", "Br1": "2 Eu at 3.14 and 3.17 Å and 2 La at 3.16 and 3.18 Å", "Br2": "2 Eu at 3.09 and 3.21 Å and 2 La at 3.09 and 3.11 Å"}, "lowest_mixture_of_other_formulas": [{"formula": "EuBr2", "space_group": "P4/n", "share_of_atoms": 0.5, "formation_energy_eV_per_atom": -2.329, "structure_is_from": "the Materials Project"}, {"formula": "La2Br5", "space_group": "P2_1/m", "share_of_atoms": 0.389, "formation_energy_eV_per_atom": -2.213, "structure_is_from": "the Materials Project"}, {"formula": "LaBr", "space_group": "P6_3/mmc", "share_of_atoms": 0.111, "formation_energy_eV_per_atom": -1.605, "structure_is_by_analogy": true}], "energy_above_that_mixture_meV_per_atom": -5}, "notes_on_the_results": {"notes": ["The states at the Fermi level are averaged over about 0.1 eV. Its bands overlap so little that this average may be what gives it most of them, so they and the Sommerfeld coefficient are only rough.", "Through its 8 Br, La shares faces with 2 La and 2 Eu, edges with 3 Eu, and corners with 4 Eu. Through its 8 Br, Eu shares faces with 2 La, edges with 3 La and 4 Eu, and corners with 4 La.", "The formation energy is relative to double hcp La, distorted bcc Eu (antiferromagnetic in r²SCAN+rVV10) and solid Br₂.", "The relaxed crystal is itself among the listed phases, one built by analogy with a form of LaEuI₄.", "The magnetic order is undecided, since the lowest states are too close to rank with confidence.", "It has no gap, as the valence and conduction bands overlap, by at least 0.06 eV. r²SCAN puts europium's filled 4f states too high, which often closes a gap, and then makes its magnetic order unreliable. In that functional the crystal's electrons nearly fill whole bands, so the real one may well be a semiconductor.", "r²SCAN+rVV10 can choose the wrong magnetic order in a metal."], "on_the_method": {"known_error": "On compounds with a large volume per atom in our tests, it missed measured formation enthalpies by 0.06 eV per atom and volumes by 1.7% on average. Its competing phases and elements may have used any of our builds. Put on one zero, their energies agreed within 0.13 meV per atom in nine of ten, but about one magnetic run in fifty ended in another state."}}, "run_times": {"relaxation_and_ground_state": ["The learned potential PET-OMat, first guess at the structure, which DFT may not use (12 atoms): 13 s on 4 vCPUs (AMD EPYC).", "r²SCAN+rVV10 single point (12 atoms, 36 k-points, spin-polarised): 31 s on 4 vCPUs (Intel Xeon).", "r²SCAN+rVV10 single point, 14 runs (spin-polarised): from 7 s (12 atoms, 60 k-points, light settings) to 53 s (24 atoms, 126 k-points) on 16 vCPUs, summing to 4.9 min.", "r²SCAN+rVV10 relaxation (12 atoms, 120 k-points, spin-polarised, 5 steps): 27 s on 16 vCPUs (Intel Xeon).", "r²SCAN+rVV10 single point with band energies, 2 runs (12 atoms, 252 k-points, spin-polarised): 26 s (bands at 18 k-points) and 37 s (bands at 121 k-points) on 16 vCPUs (Intel Xeon).", "Together these used 1.7 vCPU-hours."]}}